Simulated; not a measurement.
{"formula": "NiInZrSe3", "space_group": "Cmcm", "property": "Bader charges", "method": {"name": "r²SCAN, with Bader's analysis of the density", "program": "our DFT code", "known_error": "In our tests on over 100 crystals, our DFT code's and VASP's mean charges of an element differed by 0.01 e in the median, and by about 0.3 e at most, in perchlorates, where our DFT code's match a calculation with all the electrons."}, "notes": ["Sites are numbered by element in the order of the structure's list, and are given only where an element's atoms differ by 0.05 e or more.", "A Bader charge is not an oxidation state: in a salt it's usually smaller, and in an alloy it also counts how the atoms share the space.", "Our own script averages the atoms' charges, and gives any maximum of the density on a bond between two like atoms of a non-metal or metalloid to those atoms.", "Electrons between the atoms, as in an electride, count as an atom's unless the density has a maximum there.", "The remaining notes are on the crystal's structure and ground state.", "Without a U, r²SCAN can turn an insulating sulfide or selenide with moments into a metal, as r²SCAN did GaV₄S₈ in our tests, though most such metals had no gap in HSE06 either.", "r²SCAN can give a metal moments that are too large, or that the real one lacks, and can choose the wrong order."], "values": {"mean_charges_e": {"Ni": 0.25, "In": 0.73, "Zr": 1.92, "Se": -0.97}, "charges_of_unlike_sites_e": {"Se1": -0.9, "Se2": -1.0}, "mean_basin_volumes_Å3": {"Ni": 13.2, "In": 25.5, "Zr": 13.4, "Se": 28.0}}, "structure": {"cell": {"a": 3.71, "b": 14.626, "c": 10.034}, "sites": [["Ni", "4c", 0, 0.4675, 0.25], ["In", "4c", 0, 0.7551, 0.25], ["Zr", "4a", 0, 0, 0], ["Se", "4c", 0, 0.0698, 0.25], ["Se", "8f", 0, 0.3705, 0.0587]], "relaxed_in": "r²SCAN", "starting_structure": "a calculated one from the Alexandria database"}, "ground_state": {"method": "r²SCAN", "program": "our DFT code", "energy_above_hull_meV_per_atom": 90, "magnetic_order": "antiferromagnetic"}, "run_times": {"this_property": ["Our DFT code, r²SCAN single point with Bader charges (24 atoms, 288 k-points, spin-polarised): 2.6 min on 16 vCPUs (AMD EPYC)."]}}